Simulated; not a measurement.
{"formula": "SrNi2Ge2", "space_group": "P4/nmm", "property": "optical response and colour of a metal", "method": {"name": "r²SCAN", "program": "dft", "known_error": "In our tests on 21 metals, its reflectance near 633 nm missed the measured one by 4 percentage points in the median, but by 19 to 28 in copper, TiN and AuAl₂, and in an earlier test by 38 in VN."}, "notes": ["The spectrum is that of independent particles, without local fields or spin–orbit coupling. The free electrons' damping isn't calculated, but taken as 0.1 eV. The transitions between bands are smeared by 0.1 eV, and their lifetimes, which would smooth peaks and dips, are left out.", "A reflectance is a flat surface's at normal incidence, and the colour is that of its mirror reflection in daylight. They and ε are means over polarisations. The film is free-standing and has that mean ε, and the sunlight is AM1.5G. The sphere is far smaller than the wavelength, and a value for a range is a mean over photon energy.", "The lowest plasmon is taken as the first energy at which ε₁ rises through zero with an ε₂ under 2, or under 5 if that zero is sharp. The strongest peak of energy loss can lie far higher. Over 8 eV ε₁ often grazes zero, so the plasmon can be many eV wide, and another zero could have counted. Its energy hasn't been tested against measurement."], "caution": "The crystal's structure or ground state is in some doubt; see the notes after the results.", "structure": {"origin_choice": 2, "cell": {"a": 4.185, "c": 9.845}, "sites": [["Sr", "2c", 0.25, 0.25, 0.2495], ["Ni", "2a", 0.75, 0.25, 0], ["Ni", "2c", 0.25, 0.25, 0.6231], ["Ge", "2b", 0.75, 0.25, 0.5], ["Ge", "2c", 0.25, 0.25, 0.8807]], "relaxed_in": "r²SCAN", "starting_structure": "a calculated one from the Alexandria database"}, "values": {"unscreened_plasma_energy_of_free_electrons_eV": 4.67, "least_unscreened_plasma_energy_over_polarisations_eV": 3.19, "polarisation_of_plasmon_and_onset": "across c", "lowest_plasmon_eV": 14.8, "interband_onset_eV": null, "reflectance_percent": {"450 nm": 37, "550 nm": 54, "633 nm": 61, "650 nm": 62}, "permittivity_at_633_nm": {"ε1": -7.0, "ε2": 10}, "interband_ε2": {"0.5 eV": 65, "0.75 eV": 57, "1 eV": 34, "1.25 eV": 24, "1.5 eV": 15, "2 eV": 9.6, "3 eV": 6.9, "5 eV": 7.1}, "plasmonic_quality_−ε1/ε2_at_633_nm": 0.68, "colour_CIELAB": {"L*": 78, "a*": 0, "b*": 16, "C*": 16}, "sunlight_absorbed_by_an_opaque_piece_percent": 37, "daylight_through_a_10_nm_film_percent": 43, "width_of_hyperbolic_range_eV": 0.0, "absorption_of_a_small_sphere_in_water_um2_per_um3": {"400 to 700 nm": 30, "700 to 1350 nm": 5.5}, "mean_interband_ε2_from_800_to_2500_nm": 39}, "ground_state": {"method": "r²SCAN", "program": "dft", "energy_above_hull_meV_per_atom": 40, "magnetic_order": "none"}, "notes_on_the_results": {"notes": ["The free electrons' plasma energy is 4.67 eV (5.3 across c and 3.2 along c). The plasmon is given for light polarised across c, where the crystal conducts best. That polarisation's ε₁ first rises through zero at 3.14 eV, but with an ε₂ of 7.5 that is too damped to count as a plasmon. The lowest zero that is sharp, or has little loss, is the plasmon at 14.80 eV.", "Up to 8 eV, the mean ε₂ of the transitions between bands has local peaks of 10 at 4.6 eV and 6.6 at 7.1 eV. For light polarised across c, the ε₂ of the transitions between bands is already over 1 at 0.3 eV, the lowest energy that is looked at, so no onset is given. A clear window, in which it stays under 1 just above the plasmon, is looked for only where the plasmon lies under 5 eV.", "At 633 nm, depending on the polarisation, it reflects 60% across c and 63% along c, a contrast of 3 points.", "Between 0.5 and 5 eV, a small sphere of it in water absorbs with its most prominent peak at 3.44 eV, where its cross-section for each volume is 38 μm² per μm³ and ε is 0.02 + 6.9i for the polarisation that absorbs most. By 5 eV that cross-section has risen further, to 68. The sphere's plasmon needs ε₁ near −3.5 and a small ε₂.", "From 2.79 eV to 3.14 eV, ε₁ is negative for one polarisation and positive for another, and that is the widest of several such stretches. But to count as hyperbolic it has to be larger in size than ε₂ in both, and no such range is 0.05 eV wide. Within that stretch it comes nearest at 2.84 eV, where ε is −0.41 + 7.9i across c and 0.32 + 5.2i along c.", "The remaining notes are on the crystal's structure and ground state.", "The crystal lies 40 meV per atom above another structure of this formula, one from the Materials Project in space group I4/mmm."]}, "run_times": {"this_property": ["r²SCAN single point with independent-particle optics (10 atoms, 384 k-points, 192-point k-mesh for the optics, 160 bands, k·p interpolation between the k-points): 75 s on 4 vCPUs (AMD EPYC)."]}}